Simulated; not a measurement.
{"formula": "Rb4OBr2", "space_group": "I4/mmm", "property": "phonon spectrum", "method": {"name": "harmonic phonons by finite displacements in r²SCAN+rVV10", "program": "The DFT code for the forces and phonopy 4.13 for the interpolation, with our own scripts for the force constants and sums", "known_error": "In our tests of r²SCAN on insulators without moments, the highest optical frequency at Γ, without any longitudinal shift, was typically 1.3% from the measured one (91 crystals) and the entropy at 298 K 1.2% (62), with nine in ten within about 6 and 4%, but one soft polar mode was 30% too low."}, "notes": ["The force constants are from frozen waves at 4 distinct wavevectors, on a superlattice that is at least 10 Å across.", "The LO–TO splitting is from Born charges and ε∞ found by perturbation theory with r²SCAN.", "The optical frequencies at Γ are without the shift of the longitudinal modes.", "The sums over the modes are given whether or not the crystal survives to each temperature, and leave out anharmonicity and thermal expansion.", "An instability between the calculated wavevectors could be missed, as could a weak one to a uniform strain.", "The Debye temperature is that of a Debye spectrum with the same mean frequency, and can lie far from the usual one, which rests on the sound waves.", "The dispersion's lines are in the reciprocal axes of the conventional cell, and run from Γ up to the wave that doubles the primitive cell. A point with * is interpolated, which is least sure for the lowest branches, and can make a real mode imaginary. At ζ = 0 the longitudinal modes have their shift for that direction.", "Wavevectors q are in the reciprocal axes of the conventional cell."], "caution": "Some of these results are doubtful; see the notes after them.", "values": {"has_imaginary_modes": null, "highest_frequency_cm-1": 327, "optical_frequencies_at_gamma_cm-1": [30, 30, 40, 40, 46, 51, 51, 61, 61, 82, 84, 86, 86, 96, 110, 238, 238, 251], "highest_longitudinal_frequency_at_gamma_cm-1": 302, "frequencies_at_zone_boundary_cm-1": {"q = (1/2, 1/2, 0)": [6, 16, 28, 40, 44, 52, 55, 59, 59, 61, 65, 67, 68, 86, 89, 96, 106, 155, 260, 321, 321], "q = (0, 0, 1)": [13, 13, 34, 34, 37, 37, 46, 48, 48, 51, 61, 61, 67, 68, 86, 86, 101, 129, 238, 238, 297], "q = (1/2, 0, 1/2)": [22, 27, 34, 38, 40, 44, 50, 59, 62, 63, 63, 65, 74, 84, 86, 92, 98, 143, 244, 255, 327]}, "dispersion_cm-1": {"(ζ, 0, 0)": {"ζ = 0": [0, 0, 0, 30, 35, 41, 41, 46, 51, 51, 61, 74, 82, 84, 86, 96, 101, 110, 238, 251, 294], "ζ = 1/4*": [18, 19, 32, 33, 40, 40, 41, 50, 52, 58, 62, 78, 81, 86, 88, 94, 99, 124, 241, 252, 311], "ζ = 1/2*": [22, 27, 34, 38, 40, 43, 50, 59, 61, 63, 63, 66, 79, 80, 86, 91, 99, 143, 244, 255, 327], "ζ = 3/4*": [22, 26, 34, 38, 38, 42, 44, 49, 56, 61, 62, 67, 68, 72, 86, 97, 108, 124, 241, 271, 291], "ζ = 1": [13, 13, 34, 34, 37, 37, 46, 48, 48, 51, 61, 61, 67, 68, 86, 86, 101, 129, 238, 238, 297]}, "(ζ, ζ, 0)": {"ζ = 0": [0, 0, 0, 30, 35, 41, 41, 46, 51, 51, 61, 74, 82, 84, 86, 96, 101, 110, 238, 251, 294], "ζ = 1/8*": [13, 22, 27, 31, 35, 40, 41, 48, 51, 56, 60, 77, 81, 85, 94, 95, 99, 114, 248, 252, 298], "ζ = 1/4*": [19, 27, 30, 38, 41, 43, 51, 53, 53, 56, 63, 74, 78, 87, 92, 97, 106, 131, 254, 275, 307], "ζ = 3/8*": [14, 20, 28, 43, 44, 49, 53, 56, 57, 59, 67, 68, 72, 86, 90, 96, 107, 149, 258, 307, 317], "ζ = 1/2": [6, 16, 28, 40, 44, 52, 55, 59, 59, 61, 65, 67, 68, 86, 89, 96, 106, 155, 260, 321, 321]}, "(0, 0, ζ)": {"ζ = 0": [0, 0, 0, 30, 30, 41, 41, 46, 51, 51, 61, 61, 84, 86, 86, 92, 104, 110, 238, 238, 302], "ζ = 1/4*": [5, 5, 16, 31, 31, 40, 40, 46, 50, 50, 61, 61, 79, 86, 86, 94, 98, 116, 238, 238, 301], "ζ = 1/2*": [9, 9, 31, 32, 32, 39, 39, 46, 49, 49, 61, 61, 72, 86, 86, 87, 98, 123, 238, 238, 300], "ζ = 3/4*": [12, 12, 33, 33, 38, 38, 44, 46, 49, 49, 61, 61, 67, 77, 86, 86, 101, 128, 238, 238, 298], "ζ = 1": [13, 13, 34, 34, 37, 37, 46, 48, 48, 51, 61, 61, 67, 68, 86, 86, 101, 129, 238, 238, 297]}}, "density_of_states": {"bin_width_cm-1": 20, "percent_of_modes": [3, 17, 25, 17, 14, 5, 2, 2, 0, 0, 0, 0, 6, 2, 2, 3, 2]}, "mean_frequency_cm-1": 93, "mean_frequency_by_element_cm-1": {"Rb": 67, "O": 265, "Br": 60}, "debye_temperature_of_the_mean_frequency_K": 179, "widest_gap_cm-1": 83, "branch_groups": [{"branches": 18, "range_cm-1": [0, 155], "kinetic_energy_percent": {"Rb": 66, "Br": 33}}, {"branches": 3, "range_cm-1": [238, 327], "kinetic_energy_percent": {"O": 93}}], "zero_point_energy_meV_per_atom": 17.4, "vibrational_free_energy_meV_per_atom": {"50 K": 14, "100 K": 3, "200 K": -34, "298 K": -83, "600 K": -277, "1000 K": -594}, "vibrational_entropy_J_per_K_mol_atoms": {"50 K": 14.4, "100 K": 27.4, "200 K": 42.9, "298 K": 52.5, "600 K": 69.6, "1000 K": 82.3}, "isochoric_heat_capacity_J_per_K_mol_atoms": {"50 K": 16.3, "100 K": 20.9, "200 K": 23.5, "298 K": 24.3, "600 K": 24.8, "1000 K": 24.9}, "isochoric_specific_heat_at_298_K_J_per_g_K": 0.328, "mean_on_site_force_constant_N_per_m": {"Rb": 32, "O": 70, "Br": 19}, "rms_displacement_along_one_axis_at_298_K_Å": null, "rms_displacement_along_one_axis_at_0_K_Å": null, "rms_displacement_by_axis_at_298_K_Å": null}, "structure": {"cell": {"a": 5.376, "c": 17.127}, "sites": [["Rb", "4c", 0, 0.5, 0], ["Rb", "4e", 0, 0, 0.1555], ["O", "2a", 0, 0, 0], ["Br", "4e", 0, 0, 0.3584]], "relaxed_in": "r²SCAN+rVV10", "starting_structure": "a measured one from the Crystallography Open Database"}, "ground_state": {"method": "r²SCAN+rVV10", "program": "dft", "energy_above_hull_meV_per_atom": 17, "magnetic_order": "none"}, "notes_on_the_results": {"notes": ["The mode of 6 cm⁻¹ at q = (1/2, 1/2, 0) is within the calculation's noise of zero, and so might be imaginary.", "The zone's boundary is listed only where a wave doubles the cell. The softest mode there has 88% of its kinetic energy on Rb and 12% on Br. Rb moves furthest.", "A mode at Γ or on the zone's boundary is too soft, beside the calculation's noise, to be sure of its frequency or that it's real, so the displacements are unsettled and may be far off, and the sums at 50 to 200 K are less sure than the rest.", "The remaining notes are on the crystal's structure and ground state.", "At its size, the gap in r²SCAN+rVV10 is typically 20 to 40% too narrow, by our tests, and can be under half the real one."]}, "run_times": {"this_property": ["r²SCAN+rVV10 single point (7 atoms, 256 k-points): 17 s on 4 vCPUs (AMD EPYC).", "r²SCAN+rVV10 single point, 24 runs: from 11 s (7 atoms, 256 k-points) to 26 s (14 atoms, 128 k-points) on 16 vCPUs (AMD EPYC), summing to 7.6 min.", "r²SCAN DFPT permittivity and Born charges with their ground state (7 atoms, 100 k-points, further k-points of its own for the field's response): 47 s on 4 vCPUs (Intel Xeon 6975P-C).", "phonopy, phonon spectrum and thermal properties from given force constants (7 atoms): 2 s on 4 vCPUs (Intel Xeon).", "phonopy, phonon density of states from given force constants (7 atoms): 2 s on 4 vCPUs (Intel Xeon).", "phonopy, phonon dispersion from given force constants (7 atoms): 1 s on 4 vCPUs (Intel Xeon).", "Together these used 2.1 vCPU-hours."]}}